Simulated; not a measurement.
{"formula": "Zn6VO4(PO4)3", "space_group": "P1", "property": "effective masses", "method": {"name": "r²SCAN without spin–orbit coupling or phonons, as the bare bands' conductivity masses, averaged over each edge's carriers at 300 K", "program": "The DFT code and BoltzTraP2 26.3.1"}, "notes": ["A carrier's mass is the harmonic mean over directions.", "The distance to the next band is the least at one k-point, among the states within 0.1 eV of the edge.", "A density-of-states mass gives the effective density of states at 300 K, and can lie under the conductivity mass where a band isn't parabolic.", "Values are capped at 50 mₑ. A heavier mass is only rough, and the interpolation's noise can make it far too light.", "Coordinates of k are in the reciprocal axes of the conventional cell.", "The remaining notes are on the crystal's structure and ground state.", "In our tests on thirteen oxides of pentavalent V, the gap in r²SCAN was from 13% narrower than the measured one to 30% wider, and more often wider."], "caution": "Some of these results are doubtful; see the notes after them.", "structure": {"cell": {"a": 5.323, "b": 8.305, "c": 8.361, "alpha": 74.06, "beta": 71.95, "gamma": 89.96}, "sites": [["Zn", "1a", 0, 0, 0], ["Zn", "1a", 0.0181, 0.466, 0.6331], ["Zn", "1a", 0.3714, 0.9214, 0.2596], ["Zn", "1a", 0.5797, 0.5081, 0.9887], ["Zn", "1a", 0.9057, 0.9586, 0.627], ["Zn", "1a", 0.9702, 0.4393, 0.2464], ["V", "1a", 0.3995, 0.2421, 0.39], ["P", "1a", 0.1358, 0.6871, 0.8657], ["P", "1a", 0.5656, 0.1793, 0.8752], ["P", "1a", 0.8088, 0.7451, 0.3808], ["O", "1a", 0.0413, 0.8613, 0.2231], ["O", "1a", 0.0338, 0.8656, 0.8357], ["O", "1a", 0.1657, 0.6335, 0.7027], ["O", "1a", 0.2455, 0.0415, 0.4345], ["O", "1a", 0.2663, 0.3151, 0.5611], ["O", "1a", 0.2661, 0.1815, 0.9314], ["O", "1a", 0.3289, 0.3766, 0.2096], ["O", "1a", 0.3839, 0.6917, 0.9183], ["O", "1a", 0.5739, 0.7372, 0.3154], ["O", "1a", 0.6366, 0.0666, 0.0383], ["O", "1a", 0.6896, 0.1185, 0.7163], ["O", "1a", 0.6938, 0.3622, 0.8342], ["O", "1a", 0.7308, 0.2409, 0.3341], ["O", "1a", 0.7538, 0.8056, 0.5417], ["O", "1a", 0.9083, 0.5656, 0.4214], ["O", "1a", 0.9125, 0.5653, 0.0258]], "relaxed_in": "r²SCAN", "starting_structure": "a calculated one from the Materials Project"}, "values": {"electron_mass_mₑ": 11, "electron_masses_by_direction_mₑ": {"along a": 4.0, "at 9° from the normal to the ac plane": "over 50", "at 19° from c": "over 50"}, "electron_density_of_states_mass_mₑ": 9.9, "effective_density_of_conduction_states_at_300_K_per_cm3": 7.8e+20, "conduction_bottom_at": "zone-boundary point k = (0.5, −0.5, 0)", "distance_to_the_next_conduction_band_eV": 0.06, "hole_mass_mₑ": 5.9, "hole_masses_by_direction_mₑ": {"at 14° from b": 4.3, "at 2° from a": 4.9, "at 14° from the normal to the ab plane": 14}, "hole_density_of_states_mass_mₑ": 7.0, "effective_density_of_valence_states_at_300_K_per_cm3": 4.7e+20, "valence_top_at": "zone-boundary point k = (0.5, 0, 0)", "distance_to_the_next_valence_band_eV": 0.01}, "ground_state": {"method": "r²SCAN", "program": "dft", "energy_above_hull_meV_per_atom": 5, "magnetic_order": "none"}, "notes_on_the_results": {"notes": ["Electrons, whose edge lies at the zone-boundary point k = (0.5, −0.5, 0): 3.95 mₑ along a, 72 at 9° from the normal to the ac plane and 160 at 19° from c, with a harmonic mean of 11.0. Their density-of-states mass, with all bands and valleys, is 9.87 mₑ. At the edge's own wavevector, the next band lies 0.12 eV higher. Among the states within 0.1 eV of the edge, that vertical distance falls to about 0.06 eV."], "on_the_method": {"known_error": "We have no test on bands as narrow as its electrons' and holes', whose masses depend strongly on the functional, and whose real carriers often hop as small polarons."}}, "run_times": {"this_property": ["r²SCAN single point with band energies, 5 runs (26 atoms, 36 k-points): from 23 s (bands at 40 k-points) to 62 s (bands at 320 k-points) on 16 vCPUs (AMD EPYC), summing to 3.7 min.", "BoltzTraP2, band interpolation and Boltzmann transport (26 atoms, 8 bands, 386 irreducible k-points): 9 s on 4 vCPUs (AMD EPYC).", "Together these used 60 vCPU-minutes."]}}